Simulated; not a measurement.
{"property": "core-level binding energies and their shifts (XPS)", "surface": "hydroxylated anatase TiO₂(001), with 4.7 terminal OH per nm²", "species": "What this step leaves on the surface.", "step": "Later ligand exchange, on hydroxylated anatase TiO₂(001), with 4.7 terminal OH per nm²: first Ti(NMe₂)₄ binds at O–H and loses NMe₂ as HNMe₂; and in this step the grafted group loses NMe₂ as HNMe₂ to another O–H", "equation": "O–H* + O–Ti(NMe₂)₃* → (O)₂Ti(NMe₂)₂* + HNMe₂", "notation": "A star marks what is bound to the surface. The atoms before a grafted atom count the surface's hydrogens that its ligands have taken, and it may be bonded to more. NMe₂ is dimethylamido.", "molecules": ["Ti(NMe₂)₄, tetrakis(dimethylamido)titanium (TDMAT)", "HNMe₂, dimethylamine"], "structure_from": "r²SCAN+rVV10 in our DFT code relaxed it, after a search with a learned potential. Nothing here shows that the step occurs, and the product may have lower forms.", "series": ["Core levels after a step on several surfaces: first Ti(NMe₂)₄ binds at X–H and loses NMe₂ as HNMe₂; and in this step the grafted group loses NMe₂ as HNMe₂ to another X–H, changing the surface", "Core levels after a step on hydroxylated anatase TiO₂(001), with 4.7 terminal OH per nm²: first TiL₄ binds at O–H and loses L as HL; and in this step the grafted group loses L as HL to another O–H, changing the ligand L", "Core levels after a step on hydroxylated anatase TiO₂(001), with 4.7 terminal OH per nm²: first a precursor of Ti binds at O–H and loses NMe₂ as HNMe₂; and in this step the grafted group loses NMe₂ as HNMe₂ to another O–H, changing the rest of the precursor", "Core levels after a step on hydroxylated anatase TiO₂(001), with 4.7 terminal OH per nm²: Ti(NMe₂)₄ loses one NMe₂ after another, the first as it arrives from the gas, changing the number of ligands already lost"], "slab": "The slab was cut from the bulk crystal, with 4 trilayers, of which the lowest 2 are held. Split water has opened every third row of its Ti–O–Ti bridges, at places that were sought with the learned potential PET-MAD and ranked in r²SCAN+rVV10. Its back has the same ending, which is held too. Here its cell has 78 O, 37 Ti, 22 H, 4 C and 2 N in all, on 1.28 nm², which makes 0.78 of the added species per nm². The spacing of the opened rows is this cell's, and the slab leaves out the real clean face's reconstruction. One OH in six gives no hydrogen bond.", "definition": "A binding energy is the energy that takes one electron out of that atom's core shell, with the other electrons relaxed and the nuclei held, as in the main line of an X-ray photoelectron spectrum (XPS). It counts from the clean face's vacuum level, with the substrate's own lines held where they are on the clean face, as spectra are aligned in practice. A measured spectrum counts from the sample's Fermi level, and so lies several eV lower, so it's the distances between the lines here, the substrate's included, that compare with one. A shift is this line less the other, so that a positive one is a higher binding energy. Its initial-state part is the change in the depth of the shell's Kohn–Sham level without a hole, and its final-state part is the rest, which is negative where the hole is better screened. Satellites, multiplets and vibrations are left out.", "method": "Plane-wave PAW DFT in VASP 6.6.1, in r²SCAN, HSE06 and PBEsol, all on that one structure, with a cutoff of 450 eV, real-space projectors, Gaussian smearing of 0.05 eV, a shifted 2×2 mesh, and the Coulomb kernel cut off across the vacuum. The PAW files are O, Ti_sv, H, C and N_GW. Each energy is the difference of two self-consistent total energies, with and without the hole (ΔSCF). The hole is spherical and has no spin, and the rest of the core is frozen. The runs have no spin. The electron leaves the slab. Our own classical correction turns the thin slab, with a hole in every cell, into a thick solid with one hole. It treats the hole as a charge in a layered dielectric (after Komsa and Pasquarello, Phys. Rev. Lett. 110, 095505, 2013), whose permittivity is the slab's own answer to a field in r²SCAN. With a hole the bands' fillings are held, with few or no empty bands, so VASP's warnings of too few bands and of their order are expected. The energy is minimised until a step gains under 3 meV, or for at most 16 steps (twice, if those still gain over 30), in PBEsol from the ground state's orbitals, and then in each other functional from the last one's. That aims at the state which grows out of the ground state, though where the hole pulls an empty level down, electrons can drift into it. HSE06 took one point of that mesh, plus r²SCAN's change from there to the whole mesh. Charges are Bader's, from critic2, and count the hole's own. They're only a rough guide to a shift, since a hole makes its atom's basin swell, and the border between two atoms of one element moves easily. So a species' gain of Bader electrons overstates what the hole draws from the slab, most of all where its atom is bonded to the surface. A bond here is a distance within about 0.4 Å of the sum of two covalent radii.", "scale": "The calculation gives only differences, so each functional is made to match one measured line of each element, which no shift depends on: Ti 2p3/2 at 453.8 eV from the Fermi level in titanium (as given by the X-Ray Data Booklet), with HSE06 made to match r²SCAN on TiCl4 gas instead; N 1s at 405.52 eV in NH3 gas (as given by Jana and Herbert, 2023); C 1s at 290.84 eV in CH4 gas (as given by Wang and Chong, 2025); O 1s at 539.9 eV in H2O gas (as given by Ozaki et al., 2016). ", "known_errors": "Our lab check was on OH, water and small molecules on oxides, half of them on TiO₂. r²SCAN missed 14 measured shifts between two lines of one element in one sample by 0.30 eV on average, or 11% of their mean size (HSE06 by 0.31 eV and PBEsol by 0.29 eV), and by 1.1 at most, and had the right sign in 14 of the 14 of 0.2 eV or more. It missed 4 distances between lines of unlike elements by 0.34 eV on average, or 0.16% (HSE06 by 0.26 eV and PBEsol by 0.53 eV), and by 0.5 at most. That met our own marks. It had no case like this one, with such a species on this sort of substrate, so these values' errors may be larger. A transition metal's own line in a compound is less sure: r²SCAN missed 6 measured shifts of Ti, Cr, Fe and Co between gases by 0.45 eV on average, or 18% (HSE06 by 0.30 eV). The scale of Ti is set in a metallic crystal, and carries over to other materials less well. On such scales r²SCAN's binding energies of gases were off from measurements by -0.1 to +0.1 eV for Sn, -1.2 to -0.3 eV for Ti, -1.1 to -0.3 eV for Cr, +0.3 to +0.4 eV for Fe and +0.2 to +0.9 eV for Co (at most 0.3%), and no other element was tested. A distance between such a line and another element's has that error too, and shifts between like compounds should be surer. On the molecules by which we chose the PAW files, r²SCAN's shifts differed on average from those of all-electron PySCF, whose whole core relaxes, by 0.09 eV for Ti (3%; 3 molecules; 0.10 eV in the final-state part alone), 0.04 eV for N (1%; 8 molecules; 0.02 eV in the final-state part alone), 0.05 eV for C (1%; 10 molecules; 0.03 eV in the final-state part alone) and 0.03 eV for O (2%; 8 molecules; 0.05 eV in the final-state part alone). In tests on a few insulators and semiconductors, a line moved by 0.03 eV on average and 0.16 at most with the holes twice as far apart, at the same coverage (21 holes, in PBEsol); by 0.03 eV on average and 0.10 at most with a thicker slab (9 holes, in PBEsol); by 0.01 eV on average and 0.08 at most with a finer k-mesh (15 holes, in PBEsol); by 0.03 eV on average and 0.13 at most with a cutoff of 600 eV and exact projectors (9 holes, in r²SCAN). Between our thin slabs of one compound, the distance of the substrate's own lines from each other varies by up to about 0.4 eV (0.7 in SrTiO₃). No shift of a surface species from a free molecule was checked against measurements, and such a one also has the error of the face's vacuum level. The lines are for this coverage, and include the field of the species in the other cells. In three PBEsol tests outside metals, a quarter of the coverage moved a line by 0.14 to 0.37 eV, or 14 to 27% of the species' change to the vacuum level. A line also depends on its structure: bonds 0.02 Å shorter moved one molecule's Hf 4f by 0.22 eV.", "not_calculated": "The lines of 1 further sort of atom in or beside the species.", "substrate": {"about": "Its own lines are of a hole on one atom near the clean slab's middle, which is only 5 Å under its outermost atoms, moved by their initial-state shifts to the mean of that element's atoms there.", "binding_energy_eV": {"Ti 2p3/2": {"r²SCAN": 463.5, "HSE06": 463.84, "PBEsol": 463.03}, "O 1s": {"r²SCAN": 535.65, "HSE06": 535.76, "PBEsol": 535.69}}, "standard_deviation_of_those_atoms'_levels_in_r²SCAN_eV": {"Ti": 0.06, "O": 0.12}, "electronic_permittivity_in_the_slab's_middle_in_r²SCAN": 5.7, "change_of_the_vacuum_level_from_the_clean_face's_in_r²SCAN_eV": -1.0}, "lines": [{"line": "Ti 2p3/2", "atom": "Ti1", "which_is": "Ti in C4H12N2Ti, bonded to 2 N, and to 3 O of the surface", "atoms_like_it_with_itself": 1, "bond_lengths_ang": {"N": [1.92, 2.03], "surface O": [1.88, 1.95, 2.07]}, "height_over_the_clean_face's_outermost_heavy_atom_ang": 0.3, "binding_energy_eV": {"r²SCAN": 462.34, "HSE06": 462.43, "PBEsol": 461.99}, "shifts": [{"from": "the substrate's own line", "eV": {"r²SCAN": -1.16, "HSE06": -1.41, "PBEsol": -1.05}, "initial-state_part_in_r²SCAN_eV": -1.16, "final-state_part_in_r²SCAN_eV": 0.0}, {"from": "free Ti(NMe2)4's Ti bonded to 4 N", "eV": {"r²SCAN": 1.77, "HSE06": 1.86, "PBEsol": 1.68}, "initial-state_part_in_r²SCAN_eV": 2.78, "final-state_part_in_r²SCAN_eV": -1.01}], "in_r²SCAN": {"bader_charge_without_and_with_the_hole_e": [2.16, 1.91], "species'_gain_of_bader_electrons_with_the_hole": 0.61, "correction_for_the_hole's_images_already_included_eV": 2.74}}, {"line": "N 1s", "atom": "N2", "which_is": "N in C4H12N2Ti, bonded to 2 C and Ti, and to Ti of the surface", "atoms_like_it_with_itself": 1, "bond_lengths_ang": {"C": [1.46, 1.47], "Ti": [2.03], "surface Ti": [2.15]}, "height_over_the_clean_face's_outermost_heavy_atom_ang": 0.6, "binding_energy_eV": {"r²SCAN": 403.66, "HSE06": 403.8, "PBEsol": 403.76}, "shifts": [{"from": "free Ti(NMe2)4's N bonded to 2 C and Ti", "eV": {"r²SCAN": 0.82, "HSE06": 0.91, "PBEsol": 0.76}, "initial-state_part_in_r²SCAN_eV": 2.09, "final-state_part_in_r²SCAN_eV": -1.27}], "in_r²SCAN": {"bader_charge_without_and_with_the_hole_e": [-1.23, -1.2], "species'_gain_of_bader_electrons_with_the_hole": 0.32, "correction_for_the_hole's_images_already_included_eV": 2.7}}, {"line": "C 1s", "atom": "C3", "which_is": "C in C4H12N2Ti, bonded to 3 H and N", "atoms_like_it_with_itself": 4, "bond_lengths_ang": {"H": [1.09, 1.1, 1.1], "N": [1.45]}, "height_over_the_clean_face's_outermost_heavy_atom_ang": 2.7, "binding_energy_eV": {"r²SCAN": 290.96, "HSE06": 291.03, "PBEsol": 290.92}, "shifts": [{"from": "free Ti(NMe2)4's C bonded to 3 H and N (the mean of 8 such atoms, at 290.83 eV in r²SCAN, which lie from 290.77 to 290.88)", "eV": {"r²SCAN": 0.14, "HSE06": 0.17, "PBEsol": 0.12}, "initial-state_part_in_r²SCAN_eV": 1.14, "final-state_part_in_r²SCAN_eV": -1.0}], "in_r²SCAN": {"bader_charge_without_and_with_the_hole_e": [0.47, -0.75], "species'_gain_of_bader_electrons_with_the_hole": 0.21, "range_of_the_like_atoms'_initial-state_shifts_from_this_one_eV": [-0.05, 0.15], "correction_for_the_hole's_images_already_included_eV": 2.98}}, {"line": "N 1s", "atom": "N4", "which_is": "N in C4H12N2Ti, bonded to 2 C and Ti", "atoms_like_it_with_itself": 1, "bond_lengths_ang": {"C": [1.45, 1.45], "Ti": [1.92]}, "height_over_the_clean_face's_outermost_heavy_atom_ang": 2.1, "binding_energy_eV": {"r²SCAN": 403.19, "HSE06": 403.26, "PBEsol": 403.35}, "shifts": [{"from": "free Ti(NMe2)4's N bonded to 2 C and Ti", "eV": {"r²SCAN": 0.36, "HSE06": 0.36, "PBEsol": 0.35}, "initial-state_part_in_r²SCAN_eV": 1.58, "final-state_part_in_r²SCAN_eV": -1.22}], "in_r²SCAN": {"bader_charge_without_and_with_the_hole_e": [-1.19, -1.18], "species'_gain_of_bader_electrons_with_the_hole": 0.31, "correction_for_the_hole's_images_already_included_eV": 2.84}}, {"line": "O 1s", "atom": "O5", "which_is": "surface O bonded to H and Ti, and to Ti of the species", "atoms_like_it_with_itself": 1, "bond_lengths_ang": {"H": [0.96], "Ti": [1.98], "species Ti": [2.07]}, "height_over_the_clean_face's_outermost_heavy_atom_ang": 0.3, "binding_energy_eV": {"r²SCAN": 537.38, "HSE06": 537.46, "PBEsol": 537.33}, "shifts": [{"from": "the substrate's own line", "eV": {"r²SCAN": 1.73, "HSE06": 1.71, "PBEsol": 1.65}, "initial-state_part_in_r²SCAN_eV": 0.45, "final-state_part_in_r²SCAN_eV": 1.28}], "in_r²SCAN": {"bader_charge_without_and_with_the_hole_e": [-1.24, -0.78], "correction_for_the_hole's_images_already_included_eV": 2.62}}, {"line": "Ti 2p3/2", "atom": "Ti6", "which_is": "surface Ti bonded to 5 O, and to N of the species", "atoms_like_it_with_itself": 1, "bond_lengths_ang": {"O": [1.91, 1.92, 1.95, 1.96, 2.07], "species N": [2.15]}, "height_over_the_clean_face's_outermost_heavy_atom_ang": -1.5, "doubt": "Its energy was slow to settle, probably as electrons drifted into a level that the hole pulls down. So every functional's value may include some or all of that transfer, and a measured line may be split, or lie higher. ", "binding_energy_eV": {"r²SCAN": 463.07, "HSE06": 463.34, "PBEsol": 462.67}, "shifts": [{"from": "the substrate's own line", "eV": {"r²SCAN": -0.43, "HSE06": -0.5, "PBEsol": -0.36}, "initial-state_part_in_r²SCAN_eV": -0.37, "final-state_part_in_r²SCAN_eV": -0.06}], "in_r²SCAN": {"bader_charge_without_and_with_the_hole_e": [2.29, 2.06], "correction_for_the_hole's_images_already_included_eV": 2.53}}, {"line": "O 1s", "atom": "O7", "which_is": "surface O bonded to 2 Ti, and to Ti of the species", "atoms_like_it_with_itself": 1, "bond_lengths_ang": {"Ti": [1.91, 2.38], "species Ti": [1.95]}, "height_over_the_clean_face's_outermost_heavy_atom_ang": -1.2, "binding_energy_eV": {"r²SCAN": 534.97, "HSE06": 535.03, "PBEsol": 535.07}, "shifts": [{"from": "the substrate's own line", "eV": {"r²SCAN": -0.68, "HSE06": -0.73, "PBEsol": -0.62}, "initial-state_part_in_r²SCAN_eV": -0.69, "final-state_part_in_r²SCAN_eV": 0.01}], "in_r²SCAN": {"bader_charge_without_and_with_the_hole_e": [-1.16, -0.76], "correction_for_the_hole's_images_already_included_eV": 2.54}}, {"line": "O 1s", "atom": "O8", "which_is": "surface O bonded to Ti, and to Ti of the species", "atoms_like_it_with_itself": 1, "bond_lengths_ang": {"Ti": [1.85], "species Ti": [1.88]}, "hydrogen_bonds": ["accepted from O, 1.68 Å from the H"], "height_over_the_clean_face's_outermost_heavy_atom_ang": -0.3, "binding_energy_eV": {"r²SCAN": 535.86, "HSE06": 535.9, "PBEsol": 535.91}, "shifts": [{"from": "the substrate's own line", "eV": {"r²SCAN": 0.21, "HSE06": 0.15, "PBEsol": 0.23}, "initial-state_part_in_r²SCAN_eV": -0.03, "final-state_part_in_r²SCAN_eV": 0.24}], "in_r²SCAN": {"bader_charge_without_and_with_the_hole_e": [-1.17, -0.74], "correction_for_the_hole's_images_already_included_eV": 2.55}}], "agreement_of_the_functionals": {"shifts_whose_sign_they_agree_on": 9, "shifts_whose_sign_they_disagree_on": 0, "their_mean_span": "0.13 eV, or 16% of the shifts' mean size"}, "clean_face's_top_atoms'_binding_energies_in_r²SCAN_eV": ["O bonded to H and Ti, 0.1 Å deep: 536.17", "O bonded to H and Ti, 0.1 Å deep: 536.97", "Ti bonded to 5 O, 1.7 Å deep: 463.21", "O bonded to 2 Ti, 0.9 Å deep: 535.73", "O bonded to 3 Ti, 1.9 Å deep: 535.79", "O bonded to 3 Ti, 3.5 Å deep: 535.63"], "structure": {"about": "In Å, with z along the outward normal. The atoms with lines are numbered, and the rest of the species and the slab's nearest atoms follow.", "cell_ang": [[11.325, 0.0, 0.0], [0.0, 11.325, 0.0], [0.0, 0.0, 26.0]], "atoms": ["Ti1 0.00 0.00 0.00", "N2 -1.04 1.72 0.29", "C3 1.62 0.12 2.46", "N4 0.37 -0.31 1.86", "O5 -0.94 -1.84 0.07", "Ti6 -1.56 1.83 -1.79", "O7 -1.27 -0.03 -1.48", "O8 1.63 0.71 -0.60", "C -2.31 1.44 0.97", "C -0.34 2.80 0.99", "H -2.82 0.59 0.51", "H -2.98 2.31 0.89", "H -2.14 1.23 2.03", "H 0.56 3.08 0.45", "H -0.99 3.68 1.06", "H -0.07 2.48 2.00", "C -0.47 -0.97 2.84", "H 2.19 -0.75 2.82", "H 2.24 0.66 1.75", "H 1.44 0.77 3.33", "H -1.43 -1.24 2.41", "H 0.01 -1.89 3.22", "H -0.64 -0.33 3.71", "H -0.56 -2.53 0.63", "H 2.48 -0.71 -0.35", "Ti 2.17 1.97 -1.84", "O -3.43 1.75 -2.22", "O 0.30 2.09 -2.34", "O -1.67 3.73 -1.35", "Ti -1.49 -2.39 -1.75", "O -1.57 1.61 -3.85", "O 2.26 3.67 -1.18", "O 2.52 -1.70 -0.30", "O -5.31 1.03 -0.29", "O 0.43 -2.26 -2.24", "H -5.38 0.04 -0.25", "O -1.52 -4.11 -1.35", "Ti -3.44 1.59 -4.19", "Ti 0.30 1.62 -4.21", "O 4.07 1.72 -2.19", "O -3.41 -2.18 -2.14", "O -1.51 -2.20 -3.74", "O 2.22 1.58 -3.76", "O -5.30 3.74 -1.21", "Ti -1.55 5.38 -1.99", "O 0.36 -0.28 -4.61", "Ti -5.34 2.02 -1.76"]}, "run_times": ["the ground state of a slab in VASP, in PBEsol and then r²SCAN, with its answer to a field (143 atoms): 1,313 s on 16 vCPUs (Intel Xeon).", "the ground state of a slab in VASP, in PBEsol and then r²SCAN and then HSE06 (143 atoms): 3,089 s on 16 vCPUs (Intel Xeon).", "a core hole of a slab in VASP, in PBEsol and then r²SCAN, 8 runs (143 atoms): 719 to 1,162 s each on 16 vCPUs (AMD EPYC, Intel Xeon).", "a core hole of a slab in VASP, in PBEsol and then r²SCAN and then HSE06, 8 runs (143 atoms): 2,277 to 4,236 s each on 16 vCPUs (AMD EPYC, Intel Xeon)."]}